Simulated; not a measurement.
{"formula": "AlTi4N3", "space_group": "P6_3/mmc", "property": "lattice thermal conductivity", "of": {"temperature_K": 600}, "method": {"name": "the phonons' Boltzmann equation with three-phonon, four-phonon and isotope scattering but none by electrons, and wave-like tunnelling between branches, on forces from r²SCAN", "program": "The DFT code, phono3py 4.13 and FourPhonon 1.3, with our own scripts for the force constants", "known_error": "In our test on six metals, against the lattice's part in published calculations that have the electrons' scattering, three came within 15% and three were about 2 to 4 times too high, and four carbides and nitrides that we checked for their high values were 4 to 9 times too high."}, "notes": ["The crystal is taken as perfectly ordered, and any mixing of its elements on one kind of site, as in a solid solution, would usually lower the conductivity, and greatly if their masses differ widely.", "The conductivity is a mean over directions, for the perfect lattice as it is at 0 K, whether or not that survives to this temperature.", "The force constants were fitted to the forces in 54 randomly displaced supercells, without the long-range forces of Born charges, which need a gap.", "In r²SCAN the crystal has no gap, or one of under 0.1 eV. Heat that electrons carry, which is most of a good metal's, is left out, and so is their scattering of phonons. In our test, InAs, InSb and black phosphorus, whose calculated gaps are under 0.1 eV, came within 13% of their measured conductivities. Cu, TiC and θ-TaN came within 15% of the lattice's part in published calculations that have that scattering, but W was 4 times as high. Al was about 2 to 3.5 times as high as published even without it.", "The strongest bonds set the cubic forces' share, which says little of a loosely held atom.", "The carriers' medians are weighted by the heat that each mode carries, and that of the free path needn't be the product of the other two. These medians follow whichever modes still carry the heat, so more scattering can raise them.", "The carriers' speed along a direction is only its part that way, and the figures that name no direction are of the mean.", "Branches are counted from the lowest at each wavevector.", "The phonons' mesh has 507 wavevectors, and a listed mode's share of the heat is that of all its equivalent wavevectors together. The modes nearest Γ also stand for the longer waves that the mesh misses, so their shares, and those of the lowest frequencies, depend on the mesh.", "Tunnelling between branches is in the conductivity, and is left out of the shares of the heat and of the medians. Tunnelling isn't calculated again for any figure in grains, with one isotope or without four-phonon scattering.", "The grains' walls are taken to scatter every phonon.", "The heat capacity and the diffusivity too are the vibrations' alone.", "The supercells' electrons are smeared by 0.2 eV, which weakens any anomaly that comes from the Fermi surface.", "Wavevectors q are in the reciprocal axes of the conventional cell."], "caution": "The crystal's structure or ground state is in some doubt; see the notes after the results.", "structure": {"cell": {"a": 2.98, "c": 23.405}, "sites": [["Al", "2c", "1/3", "2/3", 0.25], ["Ti", "4e", 0, 0, 0.1544], ["Ti", "4f", "1/3", "2/3", 0.0539], ["N", "2a", 0, 0, 0], ["N", "4f", "1/3", "2/3", 0.6052]], "relaxed_in": "r²SCAN", "starting_structure": "a measured one from the Crystallography Open Database"}, "values": {"conductivity_W_per_m_K": 15, "conductivity_by_axis_W_per_m_K": {"a": 18, "b": 18, "c": 7.7}, "isotopically_pure_conductivity_W_per_m_K": 15, "conductivity_in_100_nm_grains_W_per_m_K": 11, "lattice_thermal_diffusivity_mm2_per_s": 4.3, "isochoric_heat_capacity_MJ_per_m3_K": 3.4, "heat_carriers": {"median_free_path_nm": 22, "median_speed_km_per_s": 4.0, "median_lifetime_ps": 6.0, "percent_of_heat_capacity_that_carries_half_the_heat": 2.6}, "heat_carriers_along_the_best_direction": {"median_speed_km_per_s": 3.1, "median_lifetime_ps": 5.9, "percent_of_heat_capacity_that_carries_half_the_heat": 1.6}, "heat_carriers_along_the_worst_direction": {"median_speed_km_per_s": 3.2, "median_lifetime_ps": 7.4, "percent_of_heat_capacity_that_carries_half_the_heat": 0.57}, "frequency_below_which_heat_is_carried_cm-1": {"50%": 176, "90%": 267}, "percent_of_heat_by_frequency_cm-1": {"0 to 50": 3, "50 to 100": 19, "100 to 150": 19, "150 to 200": 25, "200 to 250": 20, "250 to 300": 9, "300 to 350": 4, "over 350": 1}, "percent_of_heat_by_branch": {"1": 9, "2": 8, "3": 7, "4": 5, "5": 15, "6": 8, "7 to 48": 48}, "modes_that_carry_the_most_heat": [{"branch": 5, "at": "q = (1/13, 0, 1/3)", "equivalent_wavevectors": 12, "frequency_cm-1": 101, "speed_km_per_s": 8.6, "lifetime_ps": 9.3, "percent_of_heat": 4.9}, {"branch": 5, "at": "q = (1/13, 0, 0)", "equivalent_wavevectors": 6, "frequency_cm-1": 92, "speed_km_per_s": 8.8, "lifetime_ps": 14, "percent_of_heat": 4.7}, {"branch": 1, "at": "q = (1/13, 0, 1/3)", "equivalent_wavevectors": 12, "frequency_cm-1": 62, "speed_km_per_s": 5.4, "lifetime_ps": 12, "percent_of_heat": 2.4}, {"branch": 2, "at": "q = (1/13, 0, 1/3)", "equivalent_wavevectors": 12, "frequency_cm-1": 64, "speed_km_per_s": 5.6, "lifetime_ps": 10.0, "percent_of_heat": 2.2}, {"branch": 9, "at": "q = (2/13, 0, 1/3)", "equivalent_wavevectors": 12, "frequency_cm-1": 177, "speed_km_per_s": 6.6, "lifetime_ps": 11, "percent_of_heat": 2.2}, {"branch": 3, "at": "q = (0, 0, 1/3)", "equivalent_wavevectors": 2, "frequency_cm-1": 43, "speed_km_per_s": 8.8, "lifetime_ps": 39, "percent_of_heat": 1.8}, {"branch": 9, "at": "q = (1/13, 1/13, 1/3)", "equivalent_wavevectors": 12, "frequency_cm-1": 159, "speed_km_per_s": 5.7, "lifetime_ps": 10, "percent_of_heat": 1.6}, {"branch": 2, "at": "q = (1/13, 0, 0)", "equivalent_wavevectors": 6, "frequency_cm-1": 59, "speed_km_per_s": 5.8, "lifetime_ps": 9.9, "percent_of_heat": 1.4}], "heat_capacity_weighted_anharmonic_linewidth_percent_of_frequency": 1.2, "cubic_forces_at_classical_thermal_displacements_percent_of_harmonic": 18, "four_phonon_percent_of_heat_carrying_phonons_scattering": 10, "tunnelling_percent_of_conductivity": 3}, "ground_state": {"method": "r²SCAN", "program": "dft", "energy_above_hull_meV_per_atom": 0, "magnetic_order": "none"}, "notes_on_the_results": {"notes": ["The conductivity would be 13% higher without four-phonon scattering, and 1% lower in the relaxation-time approximation.", "Our own correction for the longest sound waves, which phono3py's mesh samples poorly, gives 8% of the conductivity.", "A separate calculation of its harmonic spectrum, by frozen waves, found no imaginary mode at its own wavevectors.", "The remaining notes are on the crystal's structure and ground state.", "The ground state's bands, in r²SCAN, touch or overlap only slightly, and that functional can close a real gap."]}, "run_times": {"this_property": ["Drawing of randomly displaced supercells: 2 s on 4 vCPUs (AMD EPYC).", "r²SCAN single point, 58 runs: from 13 s (48 atoms, 25 k-points) to 3.9 min (80 atoms, 70 k-points) on 16 vCPUs, summing to 51 min.", "phono3py and FourPhonon, phonon Boltzmann transport with three-phonon scattering and randomly sampled four-phonon processes, after a fit of force constants to given forces (16 atoms, 507 three-phonon q-points): 4.3 min on 16 vCPUs (AMD EPYC).", "Together these used 15 vCPU-hours."]}}